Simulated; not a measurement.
{"series": "the step X• + NH₃ → X–NH₂ + H (X is the site's own atom), at the dangling bonds in a stack of SiO₂ on strained Si₀.₇₅Ge₀.₂₅(001)", "what_changes": "the site", "about": "These values are gathered from the members' own records, and the series may have further members that aren't given here. A pair of members is compared in the methods that have both. The methods disagree on it if two put it in opposite orders, each by more than any stated margin, and it's otherwise too close to tell if one is within that margin. Signs are counted likewise. A percentage is null where the mean size is within the margin. Agreement between methods doesn't show that they're right.", "quantities": [{"quantity": "the reverse barrier, in eV", "methods_and_checks": ["Plane-wave PAW DFT, with waves that fade out about a cutoff of 510 eV and end at 561, the one k-point (¼, ¼, ¼) and 0.01 eV of Gaussian smearing. A learned potential proposed each route, and r²SCAN and HSE06 each relaxed its ends and its elastic band, unless a member's note says otherwise. The other hybrids are single points on HSE06's path, and the other functionals on r²SCAN's. Each member has its own lowest route, so the partner atoms can differ, as well as what the series changes. A route has a start and an end. Each is this route's own local minimum, with the reactants or the products side by side, and their lowest form can lie well under it. A site alone was relaxed once from the clean stack's structure, with no search for lower forms. Against 10 measured activation energies of H₂'s reaction with dangling bonds and of the H's loss, with zero-point terms, HSE06 was 0.35 eV off on average (16% of their size). That missed our marks, but beat predicting no change between like cases. The others' mean misses were: HISS 0.36 eV (17%), r²SCAN 0.39 eV (18%). At the Si and Ge of a channel, its barriers counted from H₂ in the gas were on average 0.33 eV too low (21%), and its energies to free an H atom 0.48 eV too high (18%). Some of the measured barriers count from H₂ dissolved in the oxide, which could move that first error by 0.1 eV (6%) either way. Those are all in Si, SiGe, SiC or SiO₂, and no other material's, passivant's or step's energy was checked. On SiO₂ on strained Si₀.₇₅Ge₀.₂₅(001): The disorder of so small a cell leaves a built-in field of about 0.5 V/nm in the film, in HSE06, which shifts its levels with depth. The alloy's order has two planes of pure Si and two of half Ge in turn, which a trend with depth will follow. The three planes beside interface 2 have no Ge."], "members": [{"member": "a dangling bond on Si, backed by three O, at H113, 3.6 Å into the amorphous SiO₂ from interface 2, strained Si₀.₇₅Ge₀.₂₅(001) under SiO₂", "note": "In HSE06 and r²SCAN the step between the relaxed ends differs from its name, as Si112–N209 is bonded at both ends. In HSE06 the path passes a well of at least 0.24 eV, so it is more than one step, and only one of its tops was climbed. In r²SCAN the program warned that an end may lie above its minimum, which would make the barrier from it too low. In r²SCAN another route's end, with the products placed otherwise, lies 1.13 eV under this one's, so the barrier from there is that much higher.", "HSE06": 0.2, "HISS": 0.37, "LC-ωPBE": 0.39, "r²SCAN": 0.09, "r²SCAN+rVV10": 0.09, "RPBE": 0.02}, {"member": "a dangling bond on Si, backed by three Si, at H110, 0.8 Å into the Si₀.₇₅Ge₀.₂₅ from interface 2, strained Si₀.₇₅Ge₀.₂₅(001) under SiO₂", "note": "In HSE06 and r²SCAN the step between the relaxed ends differs from its name, as Si7–N209 is bonded at both ends. In HSE06 the H that is given off ends bonded to Si15, and not as a free atom. In r²SCAN the H that is given off ends bonded to Si7 and Si15, and not as a free atom. In r²SCAN another route's end, with the products placed otherwise, lies 0.19 eV under this one's, so the barrier from there is that much higher. The two paths differ in whether Si7–H212 changes, so some of the functionals' spread may come from that.", "HSE06": 0.75, "HISS": 0.92, "LC-ωPBE": 0.96, "r²SCAN": 0.76, "r²SCAN+rVV10": 0.75, "RPBE": 0.6}, {"member": "a dangling bond on Si, backed by two Si and one Ge (a centre of the Pb family), at H106, 0.9 Å into the Si₀.₇₅Ge₀.₂₅ from interface 1, strained Si₀.₇₅Ge₀.₂₅(001) under SiO₂", "note": "In HSE06 and r²SCAN the step between the relaxed ends differs from its name, as Si100–N209 is bonded at both ends. In HSE06 and r²SCAN the H that is given off ends bonded to Si90, and not as a free atom. In HSE06 and r²SCAN an atom over 5 Å away moves by over 0.4 Å between the ends, so the energies may include a change in the stack itself. In r²SCAN another route's end, with the products placed otherwise, lies 0.08 eV under this one's, so the barrier from there is that much higher.", "HSE06": 0.59, "HISS": 0.78, "LC-ωPBE": 0.81, "r²SCAN": 0.55, "r²SCAN+rVV10": 0.53, "RPBE": 0.4}], "agreement": {"margin": 0.05, "all methods": {"on_each_member's_sign": {"agree": 2, "disagree": 0, "too_close_to_tell": 1}, "on_each_pair's_order": {"agree": 3, "disagree": 0}}, "HISS against HSE06": {"on_each_member's_sign": {"agree": 3, "disagree": 0}, "on_each_pair's_order": {"agree": 3, "disagree": 0}, "mean_difference": 0.177, "mean_absolute_difference_as_percent_of_the_mean_size": 34.4, "mean_absolute_difference_in_changes_between_members_as_percent_of_their_mean_size": 3.6}, "LC-ωPBE against HSE06": {"on_each_member's_sign": {"agree": 3, "disagree": 0}, "on_each_pair's_order": {"agree": 3, "disagree": 0}, "mean_difference": 0.207, "mean_absolute_difference_as_percent_of_the_mean_size": 40.3, "mean_absolute_difference_in_changes_between_members_as_percent_of_their_mean_size": 5.5}, "r²SCAN against HSE06": {"on_each_member's_sign": {"agree": 3, "disagree": 0}, "on_each_pair's_order": {"agree": 3, "disagree": 0}, "mean_difference": -0.0467, "mean_absolute_difference_as_percent_of_the_mean_size": 10.4, "mean_absolute_difference_in_changes_between_members_as_percent_of_their_mean_size": 21.8}, "r²SCAN+rVV10 against HSE06": {"on_each_member's_sign": {"agree": 3, "disagree": 0}, "on_each_pair's_order": {"agree": 3, "disagree": 0}, "mean_difference": -0.0567, "mean_absolute_difference_as_percent_of_the_mean_size": 11.0, "mean_absolute_difference_in_changes_between_members_as_percent_of_their_mean_size": 20.0}, "RPBE against HSE06": {"on_each_member's_sign": {"agree": 2, "disagree": 0, "too_close_to_tell": 1}, "on_each_pair's_order": {"agree": 3, "disagree": 0}, "mean_difference": -0.173, "mean_absolute_difference_as_percent_of_the_mean_size": 33.8, "mean_absolute_difference_in_changes_between_members_as_percent_of_their_mean_size": 7.3}}}, {"quantity": "the top's height over the separated reactants, with the site neutral, any molecule in the gas and any carrier at the band edge of Si₀.₇₅Ge₀.₂₅, in eV", "methods_and_checks": ["Plane-wave PAW DFT, with waves that fade out about a cutoff of 510 eV and end at 561, the one k-point (¼, ¼, ¼) and 0.01 eV of Gaussian smearing. A learned potential proposed each route, and r²SCAN and HSE06 each relaxed its ends and its elastic band, unless a member's note says otherwise. The other hybrids are single points on HSE06's path, and the other functionals on r²SCAN's. Each member has its own lowest route, so the partner atoms can differ, as well as what the series changes. A route has a start and an end. Each is this route's own local minimum, with the reactants or the products side by side, and their lowest form can lie well under it. A site alone was relaxed once from the clean stack's structure, with no search for lower forms. Against 10 measured activation energies of H₂'s reaction with dangling bonds and of the H's loss, with zero-point terms, HSE06 was 0.35 eV off on average (16% of their size). That missed our marks, but beat predicting no change between like cases. The others' mean misses were: HISS 0.36 eV (17%), r²SCAN 0.39 eV (18%). At the Si and Ge of a channel, its barriers counted from H₂ in the gas were on average 0.33 eV too low (21%), and its energies to free an H atom 0.48 eV too high (18%). Some of the measured barriers count from H₂ dissolved in the oxide, which could move that first error by 0.1 eV (6%) either way. Those are all in Si, SiGe, SiC or SiO₂, and no other material's, passivant's or step's energy was checked. On SiO₂ on strained Si₀.₇₅Ge₀.₂₅(001): The disorder of so small a cell leaves a built-in field of about 0.5 V/nm in the film, in HSE06, which shifts its levels with depth. The alloy's order has two planes of pure Si and two of half Ge in turn, which a trend with depth will follow. The three planes beside interface 2 have no Ge."], "members": [{"member": "a dangling bond on Si, backed by three O, at H113, 3.6 Å into the amorphous SiO₂ from interface 2, strained Si₀.₇₅Ge₀.₂₅(001) under SiO₂", "note": "In HSE06 and r²SCAN the step between the relaxed ends differs from its name, as Si112–N209 is bonded at both ends. In HSE06 the path passes a well of at least 0.24 eV, so it is more than one step, and only one of its tops was climbed. In r²SCAN the program warned that an end may lie above its minimum, which would make the barrier from it too low. In r²SCAN another route's end, with the products placed otherwise, lies 1.13 eV under this one's, so the barrier from there is that much higher.", "HSE06": 0.15, "HISS": 0.18, "LC-ωPBE": 0.28, "r²SCAN": -0.12, "r²SCAN+rVV10": -0.34, "RPBE": 0.45}, {"member": "a dangling bond on Si, backed by three Si, at H110, 0.8 Å into the Si₀.₇₅Ge₀.₂₅ from interface 2, strained Si₀.₇₅Ge₀.₂₅(001) under SiO₂", "note": "In HSE06 and r²SCAN the step between the relaxed ends differs from its name, as Si7–N209 is bonded at both ends. In HSE06 the H that is given off ends bonded to Si15, and not as a free atom. In r²SCAN the H that is given off ends bonded to Si7 and Si15, and not as a free atom. In r²SCAN another route's end, with the products placed otherwise, lies 0.19 eV under this one's, so the barrier from there is that much higher. The two paths differ in whether Si7–H212 changes, so some of the functionals' spread may come from that.", "HSE06": 1.42, "HISS": 1.53, "LC-ωPBE": 1.64, "r²SCAN": 1.16, "r²SCAN+rVV10": 0.92, "RPBE": 1.8}, {"member": "a dangling bond on Si, backed by two Si and one Ge (a centre of the Pb family), at H106, 0.9 Å into the Si₀.₇₅Ge₀.₂₅ from interface 1, strained Si₀.₇₅Ge₀.₂₅(001) under SiO₂", "note": "In HSE06 and r²SCAN the step between the relaxed ends differs from its name, as Si100–N209 is bonded at both ends. In HSE06 and r²SCAN the H that is given off ends bonded to Si90, and not as a free atom. In HSE06 and r²SCAN an atom over 5 Å away moves by over 0.4 Å between the ends, so the energies may include a change in the stack itself. In r²SCAN another route's end, with the products placed otherwise, lies 0.08 eV under this one's, so the barrier from there is that much higher.", "HSE06": 0.86, "HISS": 0.93, "LC-ωPBE": 0.96, "r²SCAN": 0.62, "r²SCAN+rVV10": 0.38, "RPBE": 1.22}, {"member": "a dangling bond on Si, backed by two Si and one Ge (a model of the Pb1 centre), at H109, 1.0 Å into the Si₀.₇₅Ge₀.₂₅ from interface 1, strained Si₀.₇₅Ge₀.₂₅(001) under SiO₂", "note": "In HSE06 and r²SCAN the step between the relaxed ends differs from its name, as Si97–Si102 also breaks. In HSE06 and r²SCAN the H that is given off ends bonded to Si102, and not as a free atom.", "HSE06": 1.95, "HISS": 2.0, "LC-ωPBE": 1.98, "r²SCAN": 1.66, "r²SCAN+rVV10": 1.42, "RPBE": 2.34}], "agreement": {"margin": 0.05, "all methods": {"on_each_member's_sign": {"agree": 3, "disagree": 1}, "on_each_pair's_order": {"agree": 6, "disagree": 0}}, "HISS against HSE06": {"on_each_member's_sign": {"agree": 4, "disagree": 0}, "on_each_pair's_order": {"agree": 6, "disagree": 0}, "mean_difference": 0.065, "mean_absolute_difference_as_percent_of_the_mean_size": 5.9, "mean_absolute_difference_in_changes_between_members_as_percent_of_their_mean_size": 4.4}, "LC-ωPBE against HSE06": {"on_each_member's_sign": {"agree": 4, "disagree": 0}, "on_each_pair's_order": {"agree": 6, "disagree": 0}, "mean_difference": 0.12, "mean_absolute_difference_as_percent_of_the_mean_size": 11.0, "mean_absolute_difference_in_changes_between_members_as_percent_of_their_mean_size": 10.1}, "r²SCAN against HSE06": {"on_each_member's_sign": {"agree": 3, "disagree": 1}, "on_each_pair's_order": {"agree": 6, "disagree": 0}, "mean_difference": -0.265, "mean_absolute_difference_as_percent_of_the_mean_size": 24.2, "mean_absolute_difference_in_changes_between_members_as_percent_of_their_mean_size": 2.7}, "r²SCAN+rVV10 against HSE06": {"on_each_member's_sign": {"agree": 3, "disagree": 1}, "on_each_pair's_order": {"agree": 6, "disagree": 0}, "mean_difference": -0.5, "mean_absolute_difference_as_percent_of_the_mean_size": 45.7, "mean_absolute_difference_in_changes_between_members_as_percent_of_their_mean_size": 2.7}, "RPBE against HSE06": {"on_each_member's_sign": {"agree": 4, "disagree": 0}, "on_each_pair's_order": {"agree": 6, "disagree": 0}, "mean_difference": 0.358, "mean_absolute_difference_as_percent_of_the_mean_size": 32.6, "mean_absolute_difference_in_changes_between_members_as_percent_of_their_mean_size": 4.9}}}, {"quantity": "the barrier from the start, in eV", "methods_and_checks": ["Plane-wave PAW DFT, with waves that fade out about a cutoff of 510 eV and end at 561, the one k-point (¼, ¼, ¼) and 0.01 eV of Gaussian smearing. A learned potential proposed each route, and r²SCAN and HSE06 each relaxed its ends and its elastic band, unless a member's note says otherwise. The other hybrids are single points on HSE06's path, and the other functionals on r²SCAN's. Each member has its own lowest route, so the partner atoms can differ, as well as what the series changes. A route has a start and an end. Each is this route's own local minimum, with the reactants or the products side by side, and their lowest form can lie well under it. A site alone was relaxed once from the clean stack's structure, with no search for lower forms. Against 10 measured activation energies of H₂'s reaction with dangling bonds and of the H's loss, with zero-point terms, HSE06 was 0.35 eV off on average (16% of their size). That missed our marks, but beat predicting no change between like cases. The others' mean misses were: HISS 0.36 eV (17%), r²SCAN 0.39 eV (18%). At the Si and Ge of a channel, its barriers counted from H₂ in the gas were on average 0.33 eV too low (21%), and its energies to free an H atom 0.48 eV too high (18%). Some of the measured barriers count from H₂ dissolved in the oxide, which could move that first error by 0.1 eV (6%) either way. Those are all in Si, SiGe, SiC or SiO₂, and no other material's, passivant's or step's energy was checked. On SiO₂ on strained Si₀.₇₅Ge₀.₂₅(001): The disorder of so small a cell leaves a built-in field of about 0.5 V/nm in the film, in HSE06, which shifts its levels with depth. The alloy's order has two planes of pure Si and two of half Ge in turn, which a trend with depth will follow. The three planes beside interface 2 have no Ge."], "members": [{"member": "a dangling bond on Si, backed by three Si, at H110, 0.8 Å into the Si₀.₇₅Ge₀.₂₅ from interface 2, strained Si₀.₇₅Ge₀.₂₅(001) under SiO₂", "note": "In HSE06 and r²SCAN the step between the relaxed ends differs from its name, as Si7–N209 is bonded at both ends. In HSE06 the H that is given off ends bonded to Si15, and not as a free atom. In r²SCAN the H that is given off ends bonded to Si7 and Si15, and not as a free atom. In r²SCAN another route's end, with the products placed otherwise, lies 0.19 eV under this one's, so the barrier from there is that much higher. The two paths differ in whether Si7–H212 changes, so some of the functionals' spread may come from that.", "HSE06": 1.8, "HISS": 1.87, "LC-ωPBE": 1.65}, {"member": "a dangling bond on Si, backed by two Si and one Ge (a model of the Pb1 centre), at H109, 1.0 Å into the Si₀.₇₅Ge₀.₂₅ from interface 1, strained Si₀.₇₅Ge₀.₂₅(001) under SiO₂", "note": "In HSE06 and r²SCAN the step between the relaxed ends differs from its name, as Si97–Si102 also breaks. In HSE06 and r²SCAN the H that is given off ends bonded to Si102, and not as a free atom.", "HSE06": 1.77, "HISS": 1.89, "LC-ωPBE": 1.89, "r²SCAN": 1.69, "r²SCAN+rVV10": 1.69, "RPBE": 1.61}], "agreement": {"margin": 0.05, "all methods": {"on_each_member's_sign": {"agree": 2, "disagree": 0}, "on_each_pair's_order": {"agree": 0, "disagree": 0, "too_close_to_tell": 1}}, "HISS against HSE06": {"on_each_member's_sign": {"agree": 2, "disagree": 0}, "on_each_pair's_order": {"agree": 0, "disagree": 0, "too_close_to_tell": 1}, "mean_difference": 0.095, "mean_absolute_difference_as_percent_of_the_mean_size": 5.3, "mean_absolute_difference_in_changes_between_members_as_percent_of_their_mean_size": null}, "LC-ωPBE against HSE06": {"on_each_member's_sign": {"agree": 2, "disagree": 0}, "on_each_pair's_order": {"agree": 0, "disagree": 0, "too_close_to_tell": 1}, "mean_difference": -0.015, "mean_absolute_difference_as_percent_of_the_mean_size": 7.6, "mean_absolute_difference_in_changes_between_members_as_percent_of_their_mean_size": null}}}]}